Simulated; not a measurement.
{"formula": "HfRh2Pt", "space_group": "P4/mmm", "property": "electric field gradients and quadrupole couplings", "method": {"name": "r²SCAN", "program": "dft", "known_error": "These runs use's own PAW data, which differ from the ground state's."}, "notes": ["The gradients are for atoms at rest. Vzz is the tensor's principal value of largest size. A coupling is the size of eQVzz/h, for the isotope's tabulated quadrupole moment Q (Stone, IAEA, INDC(NDS)-0833, 2021).", "Spin–orbit coupling is left out, which can move the gradients at and beside Hf and Pt. In our tests it moved some heavy elements' by next to nothing, and Bi's in Bi₂Se₃ by over half.", "We haven't compared a gradient at Pt with measurement, so the known error doesn't cover it."], "caution": "Some of these results are doubtful; see the notes after them.", "values": {"sites": {"Hf": {"Vzz_1e21_V_per_m2": 1.49, "asymmetry": 0.0, "isotope": "177Hf", "quadrupole_coupling_size_MHz": 121, "highest_NQR_line_MHz": 26.0}, "Rh": {"Vzz_1e21_V_per_m2": -3.42, "asymmetry": 0.12}, "Pt": {"Vzz_1e21_V_per_m2": -7.55, "asymmetry": 0.0, "Vzz_axis": "along c"}}}, "structure": {"cell": {"a": 3.971, "c": 3.881}, "sites": [["Hf", "1a", 0, 0, 0], ["Rh", "2e", 0, 0.5, 0.5], ["Pt", "1c", 0.5, 0.5, 0]], "relaxed_in": "r²SCAN", "starting_structure": "a calculated one from the Alexandria database"}, "ground_state": {"method": "r²SCAN", "program": "dft", "energy_above_hull_meV_per_atom": 0, "magnetic_order": "none"}, "notes_on_the_results": {"notes": ["By Löwdin's projections in the DFT code, Pt's d orbitals hold 8.85 electrons, and dxy + dx²−y² − (dxz + dyz)/2 − dz² is +0.02, with z along the axis of Vzz. These counts move charge from anions to cations, so they compare only between sites with like neighbours, and to about 0.03 electron. A positive imbalance makes Vzz more positive, but uneven p orbitals, which aren't counted, often outweigh it.", "The gradient at Pt is what is left of large parts that cancel.", "At Hf and Rh, a coarser mesh of k-points may change the gradient by up to a quarter, or by 0.04 × 10²¹ V/m² where it is small."]}, "run_times": {"this_property": ["r²SCAN single point with electric field gradients (4 atoms, 15,680 k-points): 3.5 min on 4 vCPUs (Intel Xeon).", "r²SCAN single point with electric field gradients on a coarser k-mesh as a check (4 atoms, 6,300 k-points): 81 s on 4 vCPUs (Intel Xeon).", "r²SCAN single point (4 atoms, 3,528 k-points): 28 s on 4 vCPUs (AMD EPYC).", "Together these used 21 vCPU-minutes."]}}